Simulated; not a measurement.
{"formula": "CuAsTe3", "space_group": "Cmc2_1", "property": "a calculation that gave no result", "of": {"calculation": "an absorption spectrum with spin–orbit coupling", "settings": {"gap": "HSE06", "wavelength": 589, "thickness": 500}}, "method": {"name": "an absorption spectrum with spin–orbit coupling, for the crystal as relaxed in r²SCAN+rVV10", "program": "dft"}, "notes": ["The remaining notes are on the crystal's structure and ground state.", "The ground state's two gaps alone don't show whether spin–orbit coupling has inverted the bands.", "r²SCAN+rVV10 puts Cu's and Ag's filled d levels too high, so such a compound's gap is typically 0.6 to 1.1 eV too narrow, and can close."], "structure": {"cell": {"a": 4.219, "b": 18.825, "c": 7.006}, "sites": [["Cu", "4a", 0, 0.0549, 0], ["As", "4a", 0, 0.3378, 0.0384], ["Te", "4a", 0, 0.0695, 0.6388], ["Te", "4a", 0, 0.2683, 0.4022], ["Te", "4a", 0, 0.3881, 0.6333]], "relaxed_in": "r²SCAN+rVV10", "starting_structure": "a calculated one from the Alexandria database"}, "ground_state": {"method": "r²SCAN+rVV10", "program": "dft", "energy_above_hull_meV_per_atom": 56, "magnetic_order": "none"}, "notes_on_the_results": {"notes": ["With spin–orbit coupling r²SCAN's bands have no gap, against 0.10 eV without it, and a metal's spectrum with the coupling hasn't been set up here."]}, "run_times": {"this_calculation": ["r²SCAN single point, 2 runs (10 atoms): 11 s (36 k-points) and 31 s (162 k-points) on 4 vCPUs (AMD EPYC).", "r²SCAN single point with band energies (10 atoms, 135 k-points, bands at 119 k-points): 26 s on 16 vCPUs (AMD EPYC).", "r²SCAN single point with band energies, 3 runs (10 atoms, 135 k-points): from 18 s (bands at 5 k-points) to 34 s (bands at 17 k-points) on 4 vCPUs (AMD EPYC), summing to 77 s.", "r²SCAN+SOC single point with band energies (10 atoms, 60 k-points, with a search for the band edges over many further k-points): 35 s on 16 vCPUs (AMD EPYC).", "Together these used 24 vCPU-minutes."]}}